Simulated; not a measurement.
{"formula": "Ag4InAl2", "space_group": "P3m1", "property": "relaxed structure and formation energy", "method": {"name": "r²SCAN", "program": "dft", "known_error": "On alloys and other crystals with few anions or none in our tests, it missed measured formation enthalpies by 0.05 eV per atom and volumes by 1.5% on average. Its competing phases and elements may have used any of our builds. Put on one zero, their energies agreed within 0.13 meV per atom in nine of ten, but about one magnetic run in fifty ended in another state."}, "notes": ["The hull is built from a list of measured and predicted phases of these elements, in the same method. Most of those were relaxed by a learned potential and then loosely by DFT, which in a few left the potential's cell as it was.", "In our tests the cohesive energies of 22 transition metals missed by 0.4 eV per atom on average, and a compound carries its elements' errors in proportion.", "The states at the Fermi level are averaged over about 0.1 eV.", "A label such as Ag1 counts that element's sites, in the structure's order.", "The formation energy is relative to fcc Ag, tetragonal In and fcc Al.", "Our list of phases has no other structure of this formula, so none was compared."], "structure": {"cell": {"a": 3.002, "c": 15.881}, "sites": [["Ag", "1a", 0, 0, 0], ["Ag", "1a", 0, 0, 0.2691], ["Ag", "1b", "1/3", "2/3", 0.4158], ["Ag", "1b", "1/3", "2/3", 0.7286], ["In", "1c", "2/3", "1/3", 0.571], ["Al", "1c", "2/3", "1/3", 0.1363], ["Al", "1c", "2/3", "1/3", 0.8632]], "relaxed_in": "r²SCAN", "before_relaxation": {"source": "a calculated one from the Alexandria database", "space_group": "Cm", "cell": {"a": 5.166, "b": 3.103, "c": 16, "beta": 90.28}, "sites": [["Ag", "2a", 0, 0, 0], ["Ag", "2a", 0.0013, 0, 0.2671], ["Ag", "2a", 0.3437, 0, 0.8524], ["Ag", "2a", 0.3481, 0, 0.5377], ["In", "2a", 0.6796, 0, 0.6965], ["Al", "2a", 0.664, 0, 0.1316], ["Al", "2a", 0.6754, 0, 0.4036]]}}, "values": {"formation_energy_eV_per_atom": 0.007, "energy_above_hull_meV_per_atom": 63, "cohesive_energy_eV_per_atom": 3.0, "band_gap_eV": 0.0, "states_at_fermi_level_per_eV_per_atom": 0.27, "unenhanced_sommerfeld_coefficient_mJ_per_K2_per_mol_of_atoms": 0.63, "density_g_per_cm3": 8.04, "volume_Å3_per_atom": 17.71, "magnetic_order": "none", "dimensions_of_bonding": 3, "is_polar": true, "nearest_neighbours_Å": {"Ag–Al": 2.73, "Ag–Ag": 2.9, "In–In": 3.0}, "neighbours": {"Ag1": "6 Al (3 at 2.77 and 3 at 2.78 Å) and 6 Ag at 3.00 Å [anticuboctahedron]", "Ag2": "3 Al at 2.73 Å and 9 Ag (3 at 2.90 and 6 at 3.00 Å) [cuboctahedron]", "Ag3": "9 Ag (3 at 2.90 and 6 at 3.00 Å) and 3 In at 3.01 Å [cuboctahedron]", "Ag4": "3 Al at 2.75 Å, 6 Ag at 3.00 Å and 3 In at 3.04 Å [anticuboctahedron]", "In": "6 In at 3.00 Å and 6 Ag (3 at 3.01 and 3 at 3.04 Å) [anticuboctahedron]", "Al1 and Al2": "6 Ag at 2.73 to 2.78 Å and 6 Al at 3.00 Å"}, "lowest_mixture_of_other_formulas": [{"formula": "Ag3Al", "space_group": "R3", "share_of_atoms": 0.429, "formation_energy_eV_per_atom": -0.064, "structure_is_from": "the Materials Project"}, {"formula": "AgAl", "space_group": "Pmmn", "share_of_atoms": 0.357, "formation_energy_eV_per_atom": -0.043, "structure_is_from": "Alexandria"}, {"formula": "AgIn2", "space_group": "Fm-3m", "share_of_atoms": 0.214, "formation_energy_eV_per_atom": -0.066, "structure_is_by_analogy": true}], "energy_above_that_mixture_meV_per_atom": 63}, "notes_on_the_results": {"notes": ["DFT reaches this structure both by itself and after a learned potential has taken the relaxation's first steps. No distortion of lower symmetry was looked for, except any that an order of spins or orbitals brings, so the crystal may be unstable against one.", "The crystal's relaxation began in space group Cm with 7 atoms in the primitive cell, and ended within 0.03 Å of the higher symmetry of space group P3m1.", "The AgIn₂ in the mixture lies 19 meV per atom below a measured form, which is in space group I4/mcm (COD 1509415).", "No lower state came from starting with parallel spins."]}, "run_times": {"relaxation_and_ground_state": ["The learned potential PET-MAD, first guess at the structure, which DFT may not use (7 atoms): 14 s on 4 vCPUs (AMD EPYC).", "r²SCAN single point, 5 runs (7 atoms): from 12 s (72 k-points, spin-polarised) to 27 s (288 k-points, spin-polarised, light settings) on 4 vCPUs (AMD EPYC), summing to 91 s.", "r²SCAN relaxation, 2 runs (7 atoms): 23 s (392 k-points, 8 steps) and 24 s (784 k-points, 6 steps) on 16 vCPUs (AMD EPYC).", "r²SCAN relaxation (7 atoms, 128 k-points, 4 steps): 14 s on 4 vCPUs (AMD EPYC).", "r²SCAN single point with band energies (7 atoms, 392 k-points, bands at 447 k-points): 17 s on 16 vCPUs (AMD EPYC).", "Together these used 25 vCPU-minutes."]}}